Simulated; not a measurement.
{"formula": "K3Ac3ZrS8", "space_group": "R-3m", "property": "Bader charges", "method": {"name": "r²SCAN+rVV10, with Bader's analysis of the density", "program": "our DFT code", "known_error": "In our tests on over 100 crystals, our DFT code's and VASP's mean charges of an element differed by 0.01 e in the median, and by about 0.3 e at most, in perchlorates, where our DFT code's match a calculation with all the electrons."}, "notes": ["Sites are numbered by element in the order of the structure's list, and are given only where an element's atoms differ by 0.05 e or more.", "A Bader charge is not an oxidation state: in a salt it's usually smaller, and in an alloy it also counts how the atoms share the space.", "Our own script averages the atoms' charges, and gives any maximum of the density on a bond between two like atoms of a non-metal or metalloid to those atoms.", "The values leave out spin–orbit coupling.", "The remaining notes are on the crystal's structure and ground state.", "The gap in r²SCAN+rVV10 is typically 20 to 30% too narrow, by our tests."], "values": {"mean_charges_e": {"K": 0.82, "Ac": 2.06, "Zr": 2.24, "S": -1.36}, "charges_of_unlike_sites_e": {"S1": -1.42, "S2": -1.34}, "mean_basin_volumes_Å3": {"K": 21.8, "Ac": 25.4, "Zr": 13.0, "S": 36.1}}, "structure": {"cell": {"a": 8.538, "c": 22.041}, "sites": [["K", "9d", 0.5, 0, 0.5], ["Ac", "9e", 0.5, 0, 0], ["Zr", "3a", 0, 0, 0], ["S", "6c", 0, 0, 0.2595], ["S", "18h", 0.1476, 0.8524, 0.0661]], "relaxed_in": "r²SCAN+rVV10", "starting_structure": "a calculated one from the Alexandria database"}, "ground_state": {"method": "r²SCAN+rVV10", "program": "our DFT code", "energy_above_hull_meV_per_atom": 53, "magnetic_order": "none"}, "notes_on_the_results": {"notes": ["The basins leave out 4% of the cell, where the density is under 0.001 electrons per bohr³."]}, "run_times": {"this_property": ["Our DFT code, r²SCAN+rVV10 single point with Bader charges (15 atoms, 108 k-points): 45 s on 4 vCPUs (Intel Xeon)."]}}